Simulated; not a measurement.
{"reaction": "[Pd(NH₂OH)(H₂O)₃]²⁺ + NH₂OH ⇌ [Pd(NH₂OH)₂(H₂O)₂]²⁺ + H₂O", "what": "Binding of NH₂OH, to give Pd(II) with 2 × hydroxylamine, at a net charge of +2", "ligand": {"name": "hydroxylamine", "as_a_neutral_molecule": "NH₂OH", "SMILES_without_its_movable_protons,_and_with_its_donors_numbered": "[NH2:1][O-:2]"}, "about": "An equilibrium in water at 25 °C and infinite dilution, of the sort that decides what wet etches, cleans and polishes dissolve and keep in solution. A complex here has one central atom, and is given in its lowest form found, with whatever number of bound waters that has. Ions and ligands are crossed to fill series, so many of these species would really precipitate, polymerise or react further, or form too slowly to be seen, and none of that is considered.", "series": ["Binding of NH₂OH, to give M(II) with 2 × hydroxylamine, at a net charge of +2", "Binding of L, with a charge of 0, to give Pd(II) with 2 × L, at a net charge of +2", "Binding of NH₂OH, to give Pd(II) with n × hydroxylamine, at a net charge of +2"], "method": {"solvent": "There are two models of the water, both inside a continuum. The fuller one gives each solute 12 explicit outer waters, beyond any that are bound to its centre. The other has no outer waters. The continuum has no hydrogen bonds, and hydrates small or highly charged ions too weakly, so without outer waters a reaction that neutralises charge is often too favourable by many powers of ten.", "structures": "The learned potential OrbMol-v2, with a cheap continuum and corrections from DFT, searched the number of bound waters, the donors, the protons' places, the shape and the conformation. The lowest forms were then relaxed in B3LYP-D4 by PySCF, in C-PCM water with SMD's radii, with def2-SVP on H to F, def2-TZVP on heavier atoms (less the main groups' f functions), and diffuse functions on N, chalcogens and halogens. They were ranked by their free energy in ωB97M-V, the main method, less 8 kJ/mol for each bound water, which is our estimate of its gain from outer waters. The lowest was given outer waters, as were any close second and any likely form with one or two more bound waters, which may last only among outer ones. The lowest of those was then taken, by that method and the potential's vibrations, or by DFT's own where those were in doubt. It's used in every method. The model with no outer waters uses the form from which that cluster was begun, which needn't be its own lowest. Except under its clusters, a species is described below as it is with no outer waters.", "outer_waters": "The learned potential searched about 250 arrangements of the outer waters on that form, and B3LYP-D4 relaxed the whole of the likeliest cluster in which the solute keeps its protons and ligands. Its vibrations are from one-sided differences of DFT's forces, less the potential's estimate of their anharmonic error. A solute X has the chemical potential of X(H₂O)₁₂, less that of (H₂O)₁₂ at a twelfth of the liquid's concentration. One minimum so stands for the liquid's many arrangements. Bound waters may come off as it relaxes, which leaves more than 12 outer ones, and those further ones are subtracted at water's own chemical potential. The solute's conformation isn't searched again among the waters, so it may keep an inner hydrogen bond that they would really open. A free ligand, or an ion with only water's ligands, usually has the mean of two or three independent searches. Any CCSD(T) value with outer waters is ωB97M-V's, plus what CCSD(T) changes in the reaction without them, in which each proton is for this counted as H₃O⁺ less H₂O. There is none if a species has another form among the waters.", "free_energies": "All methods share the terms for nuclear motion: a rigid rotor with B3LYP-D4's unscaled harmonic vibrations, from differences of its forces, with Grimme's free-rotor entropy for modes under about 100 cm⁻¹. Small imaginary wavenumbers, which waters' nearly free turns often give, count as real. The terms include the spin's multiplicity and the symmetry number, which for a complex and its clusters is that of its donors on the nearest ideal polyhedron, halved if it's chiral and its ligand isn't. A linear complex has the whole molecule's, if that is larger. Other forms, conformers and orbital degeneracy aren't counted. Solutes are at 1 mol/L, and water is the pure liquid.", "energies": "Final energies are single points by PySCF, in the def2-TZVPD basis with density fitting, in SMD's continuum of water at 25 °C, with SMD18's radii for Br and I and at least 2 Å for each metal. Elements past Kr have def2's scalar-relativistic core potentials, and there is no other relativity, no spin–orbit coupling and no counterpoise correction. The second continuum is C-PCM, with 1.2 times the van der Waals radii (1.32 Å for H, and at least 2.4 Å for metals) and no surface tensions. The values in a vacuum are on the same structures. There most ions with two or more negative charges don't bind their last electrons, which only the basis holds in. CCSD(T) is a composite estimate of its basis limit in a vacuum, with ωB97M-V's solvation energy added: Hartree–Fock in quadruple zeta, MP2's correlation extrapolated from triple and quadruple zeta (both by PySCF), and Psi4's DLPNO-CCSD(T) less its local MP2 in triple zeta, with its normal cut-offs, but for a tight one on pairs and looser ones on triples. The bases are jun-cc-pV(n+d)Z for H, B to F and Al to Cl, cc-pwCVnZ for the d block, and aug-cc-pwCVnZ less its highest diffuse shell for the heavier p block, with core potentials from Cu on. The d block's outer cores and the heavier p block's d shells are correlated, and other cores are frozen. On 14 small reactions of ours, the local approximation was 0.014 eV (0.6% of their mean size) from canonical CCSD(T) on average, and at most 0.04 eV (3%), and bound every complex a little too weakly.", "water": "With outer waters, a water molecule's chemical potential is the step from (H₂O)₁₂ to (H₂O)₁₃, by the means of about 16 searches of each. Without them, it's that of one molecule in the continuum, at 55.34 mol/L.", "properties": "Charges, spins and Wiberg's bond orders are of ωB97M-V's orbitals in SMD, in intrinsic atomic orbitals that are built on the free atoms' Hartree–Fock orbitals. The frontier levels are that calculation's too, where the lowest empty one is often a diffuse state, and the dipole is about the centre of mass.", "tests": "Of 464 species that were searched again with twice the starts, 13 came out over 14 kJ/mol lower with outer waters, which is 2.5 powers of ten in a constant, and 13 as much higher. The largest fall was 25 kJ/mol. Of 925 searches of outer waters on ions that had several, 1 ended over 25 kJ/mol above their middle one, or the lower of two. Such a stray is left out, but wouldn't be noticed in a complex with a ligand, which nearly always has only one. In 189 reactions with no outer waters, ωB97M-V/def2-QZVPPD was 2.9 kJ/mol from the main method on average (4.2% of their free energies' mean size). In 189 reactions with no outer waters, ωB97M-V by Psi4 was 0.9 kJ/mol from the main method on average (1.3% of their free energies' mean size).", "runs": "The runs below include those on rival forms, whose warnings needn't apply to the forms that are used."}, "doubts": ["Some of these results are doubtful; see the notes after them."], "results": [{"model": "with 12 outer waters", "equation": "[Pd(NH₂OH)(H₂O)₃]²⁺ + NH₂OH ⇌ [Pd(NH₂OH)₂(H₂O)₂]²⁺ + H₂O", "known_error": "Against 553 binding constants that were measured, or follow from measured constants, ωB97M-V's values with 12 outer waters were 2.5 powers of ten off on average (50% of their mean size), with a mean error of +1.8. The other methods' average misses were: PBE0-D3(BJ) 3.3, r²SCAN-D4 2.9, CCSD(T) 2.5 (on 131). Between like-charged cases that differ only in the ion or the ligand, the 2741 changes were off by 67% of their measured mean size, and 92% of the 1754 of a power of ten or more had the right sign. Within one oxidation state, the 2708 changes were off by 67% of their measured mean size, and 92% of the 1736 of a power of ten or more had the right sign. The check of ωB97M-V, whose marks were 2 powers of ten, 50% and 85%, was missed. For the 270 with a ligand that we class, like this one, as binding by one donor, the mean error was +0.3, with a standard deviation of 1.9. For the 78 with this case's charges, the mean error was +2.4, with a standard deviation of 1.8. For the 11 with this ion, the mean error was +0.3, with a standard deviation of 1.9. Too few have this ligand to give an error for those.", "scatter": "Independent searches of one solute's outer waters scatter by about 6 kJ/mol, which here is a standard deviation of about 1.5 in the value.", "log₁₀ K of binding": {"ωB97M-V": 9.7, "PBE0-D3(BJ)": 10.7, "r²SCAN-D4": 11.0, "CCSD(T)": 10.7}, "agreement": "The 4 methods agree in sign, and span 1.3, or 13% of ωB97M-V's value. They share the structures and the model of the water, whose errors aren't in that spread."}, {"model": "with no outer waters", "equation": "[Pd(NH₂OH)(H₂O)₃]²⁺ + NH₂OH ⇌ [Pd(NH₂OH)₂(H₂O)₂]²⁺ + H₂O", "known_error": "Against 553 binding constants that were measured, or follow from measured constants, ωB97M-V's values with no outer waters were 9.3 powers of ten off on average (185% of their mean size), with a mean error of +9.3. The other methods' average misses were: PBE0-D3(BJ) 10.0, r²SCAN-D4 10.1, LC-ωPBE-D3(BJ) 10.4, CCSD(T) 9.1 (on 188). Between like-charged cases that differ only in the ion or the ligand, the 2741 changes were off by 121% of their measured mean size, and 93% of the 1754 of a power of ten or more had the right sign. Within one oxidation state, the 2708 changes were off by 120% of their measured mean size, and 93% of the 1736 of a power of ten or more had the right sign. The check of ωB97M-V, whose marks were 2 powers of ten, 50% and 85%, was missed. For the 270 with a ligand that we class, like this one, as binding by one donor, the mean error was +6.9, with a standard deviation of 5.1. For the 78 with this case's charges, the mean error was +4.3, with a standard deviation of 3.5. For the 11 with this ion, the mean error was +6.0, with a standard deviation of 3.2. Too few have this ligand to give an error for those.", "log₁₀ K of binding": {"ωB97M-V": 9.3, "PBE0-D3(BJ)": 10.6, "r²SCAN-D4": 10.6, "LC-ωPBE-D3(BJ)": 10.2, "CCSD(T)": 10.3}, "agreement": "The 5 methods agree in sign, and span 1.3, or 14% of ωB97M-V's value. They share the structures and the model of the water, whose errors aren't in that spread.", "in_another_continuum": {"ωB97M-V in C-PCM": 10.4}}], "free_energy's_parts_kJ_per_mol": {"ωB97M-V energy in a vacuum": -101.2, "ωB97M-V SMD solvation": 29.5, "B3LYP-D4 nuclear motion, with spin and symmetry": 18.6, "total with no outer waters": -53.2, "ωB97M-V change to the model with outer waters": -2.4, "total with 12 outer waters": -55.6}, "species": [{"species": "[Pd(NH₂OH)(H₂O)₃]²⁺", "spin": "singlet", "spins_tried": ["singlet"], "coordination_number": 4, "shape": "square planar", "opposite_each_other": ["H₂O and H₂O", "H₂O and amine N of NH₂OH"], "bonds_to_the_centre": [{"donor": "amine N of NH₂OH", "B3LYP-D4_lengths_Å": [2.006], "ωB97M-V_bond_orders": [0.5]}, {"donor": "H₂O", "B3LYP-D4_lengths_Å": [2.056, 2.059, 2.084], "ωB97M-V_bond_orders": [0.31, 0.3, 0.26]}], "ωB97M-V_charges_e": {"Pd": 1.01, "NH₂OH": 0.4, "H₂O, on average": 0.2}, "the_ligands'_movable_protons_are_on": {"O on N": 1}, "most_positive_proton": {"on": "O", "ωB97M-V_charge_e": 0.455, "B3LYP-D4_bond_length_Å": 0.975}, "ωB97M-V_levels_eV": {"highest filled": -10.706, "lowest empty": -0.789}, "ωB97M-V_dipole_D": 3.42, "ωB97M-V_SMD_solvation_energy_kJ_per_mol": -950.4, "CCSD_T1_diagnostic": 0.0172, "B3LYP-D4_zero_point_energy_kJ_per_mol": 317.5, "symmetry_number": 2, "searched": {"relaxations by the learned potential": 528, "constitutions ranked by DFT": 34, "forms that DFT began to relax": 6}, "its_clusters_with_outer_waters": [{"hydrogen_bonds_given_to_the_outer_waters": 8, "hydrogen_bonds_taken_from_them": 3, "ωB97M-V_charge_on_them_e": 0.63, "B3LYP-D4_bonds_to_the_centre_Å": {"amine N of NH₂OH": [2.012], "H₂O": [2.052, 2.052, 2.093]}, "ωB97M-V_chemical_potential_less_that_with_no_outer_waters_kJ_per_mol": -47.0}]}, {"species": "NH₂OH", "spin": "singlet", "the_ligands'_movable_protons_are_on": {"O on N": 1}, "most_positive_proton": {"on": "O", "ωB97M-V_charge_e": 0.421, "B3LYP-D4_bond_length_Å": 0.969}, "ωB97M-V_most_negative_donor's_charge_e": -0.55, "ωB97M-V_levels_eV": {"highest filled": -10.035, "lowest empty": 1.509}, "ωB97M-V_dipole_D": 0.78, "ωB97M-V_SMD_solvation_energy_kJ_per_mol": -21.9, "CCSD_T1_diagnostic": 0.0104, "B3LYP-D4_zero_point_energy_kJ_per_mol": 104.1, "symmetry_number": 1, "searched": {"relaxations by the learned potential": 132, "constitutions ranked by DFT": 2, "forms that DFT began to relax": 3}, "its_clusters_with_outer_waters": [{"hydrogen_bonds_given_to_the_outer_waters": 2, "hydrogen_bonds_taken_from_them": 2, "ωB97M-V_charge_on_them_e": -0.06, "ωB97M-V_chemical_potential_less_that_with_no_outer_waters_kJ_per_mol": 6.5}, {"hydrogen_bonds_given_to_the_outer_waters": 2, "hydrogen_bonds_taken_from_them": 2, "ωB97M-V_charge_on_them_e": -0.05, "ωB97M-V_chemical_potential_less_that_with_no_outer_waters_kJ_per_mol": 9.8}, {"hydrogen_bonds_given_to_the_outer_waters": 1, "hydrogen_bonds_taken_from_them": 2, "ωB97M-V_charge_on_them_e": -0.06, "ωB97M-V_chemical_potential_less_that_with_no_outer_waters_kJ_per_mol": 15.2}]}, {"species": "[Pd(NH₂OH)₂(H₂O)₂]²⁺", "spin": "singlet", "spins_tried": ["singlet"], "coordination_number": 4, "shape": "square planar", "opposite_each_other": ["H₂O and amine N of NH₂OH", "H₂O and amine N of NH₂OH"], "bonds_to_the_centre": [{"donor": "amine N of NH₂OH", "B3LYP-D4_lengths_Å": [2.017, 2.026], "ωB97M-V_bond_orders": [0.48, 0.44]}, {"donor": "H₂O", "B3LYP-D4_lengths_Å": [2.087, 2.096], "ωB97M-V_bond_orders": [0.26, 0.24]}], "ωB97M-V_charges_e": {"Pd": 0.95, "NH₂OH, on average": 0.35, "H₂O, on average": 0.18}, "the_ligands'_movable_protons_are_on": {"O on N": 2}, "most_positive_proton": {"on": "O", "ωB97M-V_charge_e": 0.45, "B3LYP-D4_bond_length_Å": 0.974}, "ωB97M-V_levels_eV": {"highest filled": -10.543, "lowest empty": -0.448}, "ωB97M-V_dipole_D": 5.71, "ωB97M-V_SMD_solvation_energy_kJ_per_mol": -912.0, "CCSD_T1_diagnostic": 0.0169, "B3LYP-D4_zero_point_energy_kJ_per_mol": 364.5, "symmetry_number": 2, "searched": {"relaxations by the learned potential": 220, "constitutions ranked by DFT": 20, "forms that DFT began to relax": 9}, "B3LYP-D4_harmonic_wavenumbers_cm⁻¹": "38 66 128 144 155 160 165 178 202 224 286 298 367 399 410 511 544 591 609 711 727 758 780 1033 1035 1232 1253 1292 1321 1416 1476 1578 1584 1587 1588 3396 3400 3474 3480 3688 3691 3706 3710 3773 3779", "B3LYP-D4_atoms_Å": "Pd 0.000 0.000 0.000; N -1.630 -0.570 1.042; O -1.478 -1.742 1.798; H -2.387 -0.783 0.377; H -1.968 0.194 1.648; N -0.531 1.950 0.144; O -1.870 2.137 0.525; H 0.086 2.404 0.834; H -0.375 2.397 -0.771; O 0.569 -1.994 -0.237; O 1.675 0.645 -1.082; H -0.860 -1.522 2.521; H -1.972 3.076 0.773; H 0.188 -2.570 0.452; H 1.534 -2.124 -0.198; H 2.502 0.565 -0.574; H 1.817 0.128 -1.896", "its_clusters_with_outer_waters": [{"hydrogen_bonds_given_to_the_outer_waters": 8, "hydrogen_bonds_taken_from_them": 2, "ωB97M-V_charge_on_them_e": 0.58, "B3LYP-D4_bonds_to_the_centre_Å": {"amine N of NH₂OH": [2.015, 2.026], "H₂O": [2.091, 2.098]}, "ωB97M-V_chemical_potential_less_that_with_no_outer_waters_kJ_per_mol": -47.9}], "the_first_cluster's_B3LYP-D4_atoms_Å": "Pd 0.000 0.000 0.000; N -1.813 -0.348 0.807; O -1.799 -1.279 1.862; H -2.485 -0.738 0.124; H -2.200 0.547 1.146; N -0.159 1.978 0.408; O -1.414 2.467 0.805; H 0.531 2.138 1.170; H 0.126 2.521 -0.414; O 0.330 -2.049 -0.309; O 1.903 0.418 -0.759; H -1.103 -0.946 2.516; H -1.359 2.651 1.801; H -0.498 -2.600 -0.470; H 0.737 -2.353 0.544; H 2.530 0.210 -0.005; H 2.106 -0.257 -1.461; O -1.997 0.882 4.940; H -1.991 1.046 5.896; H -2.929 0.622 4.712; O 2.099 -1.675 -2.441; H 2.928 -2.178 -2.415; H 1.516 -2.100 -1.777; O -3.986 -1.881 -0.370; H -4.390 -1.943 0.522; H -4.716 -1.770 -0.998; O -1.309 3.013 3.352; H -1.543 2.257 3.948; H -0.407 3.265 3.604; O -1.809 -3.474 -0.862; H -2.639 -2.967 -0.689; H -1.879 -4.273 -0.318; O -4.539 0.275 4.196; H -4.585 -0.512 3.603; H -5.142 0.076 4.929; O 3.248 -0.229 1.423; H 4.224 -0.361 1.501; H 2.810 -1.066 1.696; O -0.023 -0.416 3.562; H -0.666 -0.010 4.191; H 0.530 0.336 3.238; O 1.539 -2.338 2.102; H 1.801 -3.171 2.524; H 0.978 -1.873 2.757; O -4.415 -1.856 2.413; H -3.436 -1.766 2.352; H -4.572 -2.719 2.827; O 5.969 -0.477 1.606; H 6.279 -0.787 2.472; H 6.348 -1.108 0.973; O 1.626 1.604 2.612; H 2.343 1.030 2.244; H 2.050 2.174 3.270"}], "notes_on_the_results": {"doubts": ["[Pd(NH₂OH)(H₂O)₃]²⁺: In a cluster with outer waters: It has an imaginary wavenumber of 109i cm⁻¹, which was counted as real, so it may not be a minimum."]}, "run_times": ["a search by a learned potential (OrbMol-v2, with a cheap continuum), with single points by B3LYP-D4 in C-PCM water in PySCF, 3 runs (3 to 18 atoms): 18 to 167 s each on 8 vCPUs (AMD EPYC).", "relaxation of the likeliest forms by B3LYP-D4 in C-PCM water, in PySCF, 2 runs (15 to 17 atoms): 308 to 362 s each on 8 vCPUs (AMD EPYC).", "a search by a learned potential (OrbMol-v2, with a cheap continuum), with single points and forces by B3LYP-D4 in C-PCM water in PySCF, 2 runs (18 atoms): 216 to 243 s each on 8 vCPUs (AMD EPYC).", "relaxation of the likeliest forms by B3LYP-D4 in C-PCM water, in PySCF, 2 runs (3 to 5 atoms): 17 to 33 s each on 4 vCPUs (AMD EPYC).", "vibrations by B3LYP-D4 in C-PCM water, in PySCF, 2 runs (3 to 5 atoms): 5 to 11 s each on 4 vCPUs (AMD EPYC).", "def2-TZVPD single points in PySCF, in four functionals in SMD water, and in ωB97M-V also in C-PCM and a vacuum, 11 runs (3 to 17 atoms): 11 to 410 s each on 4 vCPUs (AMD EPYC, Intel Xeon).", "vibrations by B3LYP-D4 in C-PCM water, in PySCF, 2 runs (15 to 17 atoms): 137 to 176 s each on 16 vCPUs (AMD EPYC, Intel Xeon).", "a search of outer waters by a learned potential (OrbMol-v2, with a cheap continuum), 5 runs (41 to 53 atoms): 557 to 1,104 s each on 32 vCPUs (AMD EPYC).", "relaxation with outer waters by B3LYP-D4 in C-PCM water, in PySCF, 5 runs (41 to 53 atoms): 406 to 982 s each on 16 vCPUs (AMD EPYC).", "vibrations with outer waters by B3LYP-D4 in C-PCM water, in PySCF, 7 runs (41 to 53 atoms): 809 to 1,718 s each on 32 vCPUs (AMD EPYC, Intel Xeon).", "def2-TZVPD single points in PySCF, in three functionals in SMD water, 2 runs (51 to 53 atoms): 1,223 to 1,232 s each on 16 vCPUs (AMD EPYC).", "def2-TZVPD single points in PySCF, in three functionals in SMD water, 3 runs (41 atoms): 702 to 901 s each on 8 vCPUs (AMD EPYC, Intel Xeon).", "a search by a learned potential (OrbMol-v2, with a cheap continuum), with single points and forces by B3LYP-D4 in C-PCM water in PySCF (20 atoms): 285 s on 16 vCPUs (AMD EPYC)."]}